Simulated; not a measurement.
{"formula": "MgPd3Al2", "space_group": "P4/mmm", "property": "surface energy and work function", "of": {"face": "(1 0 0)", "termination": "half a plane of MgAl2, with 3 Pd at 1.52 Å beneath it as cut"}, "method": {"name": "r²SCAN on a slab", "program": "dft", "known_error": "In our r²SCAN tests, work functions were 0.2 eV too low on average and up to 0.7 (37 faces of 16 crystals), and five elements' mean surface energies within 21% of measurement; compounds' are untested."}, "notes": ["The surface stress is rough: in our test on one face of a metal, it went from 0.8 to 1.9 N/m with the mesh and the thickness.", "The cut leaves half of one plane on each side, and a face that ends in a whole plane can have very different values.", "The slab is bare and stoichiometric. A learned potential (PET-OMat) chose its cut and starting positions, from which r²SCAN relaxed it. A reconstruction may have been missed, and no other thickness was tried."], "structure": {"cell": {"a": 3.039, "c": 9.612}, "sites": [["Mg", "1a", 0, 0, 0], ["Pd", "1d", 0.5, 0.5, 0.5], ["Pd", "2h", 0.5, 0.5, 0.189], ["Al", "2g", 0, 0, 0.3375]], "relaxed_in": "r²SCAN", "starting_structure": "a calculated one from the Alexandria database", "slab": {"atoms": 60, "thickness_A": 15.2, "surface_cell": {"a": 6.08, "b": 10.08, "gamma": 72.5}}}, "values": {"surface_energy_J_per_m2": 1.76, "work_function_eV": 3.6, "tensile_surface_stress_averaged_over_directions_N_per_m": 1.5, "outer_atoms_move_out_from_slab_middle_A": {"Mg": -0.17, "Al": -0.32}}, "ground_state": {"method": "r²SCAN", "program": "dft", "energy_above_hull_meV_per_atom": 3, "magnetic_order": "none"}, "notes_on_the_results": {"notes": ["The cut breaks 27.4 Pd–Al (2.58 to 2.66 Å), 13.7 Al–Al (3.04 Å), 13.7 Mg–Pd (2.81 Å), 10.3 Pd–Pd (3.04 Å) and 6.8 Mg–Mg (3.04 Å) bonds per nm², for the two new faces together.", "Another cut of this face gives 1.85 J/m², as the mean of its two sides.", "Another cut of this face gives 1.79 J/m²."]}, "run_times": {"this_property": ["The learned potential PET-OMat, first guess at the structure, which DFT may not use (6 atoms): 8 s on 4 vCPUs (AMD EPYC).", "The learned potential PET-OMat, screening and relaxations of candidate slabs, 4 runs (at most 112 atoms): from 28 s (1 face) to 2.5 min (13 faces) on 16 vCPUs (AMD EPYC), summing to 4.4 min.", "r²SCAN relaxation in a fixed cell, 6 runs (cell with vacuum): from 22 s (12 atoms, 144 k-points, 4 steps) to 85 s (60 atoms, 24 k-points, 5 steps) on 16 vCPUs (Intel Xeon), summing to 5.5 min.", "r²SCAN single point, 8 runs: from 12 s (12 atoms, 1,134 k-points) to 2.4 min (30 atoms, 108 k-points, cell with vacuum) on 16 vCPUs (Intel Xeon), summing to 7.4 min.", "r²SCAN single point, 4 runs: from 19 s (6 atoms, 2,268 k-points) to 37 s (12 atoms, 324 k-points, cell with vacuum) on 4 vCPUs (Intel Xeon), summing to 2.0 min.", "Together these used 4.7 vCPU-hours.", "These runs were for 6 cuts of its faces together."]}}